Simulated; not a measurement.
{"formula": "TiV2Mo2", "space_group": "Cmcm", "property": "relaxed structure and formation energy", "method": {"name": "r²SCAN", "program": "dft", "known_error": "On magnetic metals in our tests, it missed measured formation enthalpies by 0.08 eV per atom and volumes by 2% on average. Its competing phases and elements may have used any of our builds. Put on one zero, their energies agreed within 0.13 meV per atom in nine of ten, but about one magnetic run in fifty ended in another state."}, "notes": ["A learned potential took the relaxation's first steps, and DFT finished it. No distortion of lower symmetry was looked for, except any that an order of spins or orbitals brings, so the crystal may be unstable against one.", "The hull is built from a list of measured and predicted phases of these elements, in the same method. Most of those were relaxed by a learned potential and then loosely by DFT, which in a few left the potential's cell as it was.", "In our tests the cohesive energies of 22 transition metals missed by 0.4 eV per atom on average, and a compound carries its elements' errors in proportion.", "The states at the Fermi level are averaged over about 0.1 eV.", "A label such as V1 counts that element's sites, in the structure's order.", "The formation energy is relative to ω-Ti (lower in r²SCAN than its usual form), bcc V and bcc Mo.", "Our list of phases has no other structure of this formula, so none was compared."], "caution": "Some of these results are doubtful; see the notes after them.", "structure": {"cell": {"a": 4.225, "b": 15.38, "c": 4.533}, "sites": [["Ti", "4c", 0, 0.1474, 0.25], ["V", "4c", 0, 0.3465, 0.25], ["V", "4c", 0, 0.9545, 0.25], ["Mo", "4c", 0, 0.5467, 0.25], ["Mo", "4c", 0, 0.7541, 0.25]], "relaxed_in": "r²SCAN", "before_relaxation": {"source": "a calculated one from the Alexandria database", "space_group": "Cmcm", "cell": {"a": 4.257, "b": 15.482, "c": 4.528}, "sites": [["Ti", "4c", 0, 0.1477, 0.25], ["V", "4c", 0, 0.3471, 0.25], ["V", "4c", 0, 0.9538, 0.25], ["Mo", "4c", 0, 0.5469, 0.25], ["Mo", "4c", 0, 0.7538, 0.25]]}}, "values": {"formation_energy_eV_per_atom": -0.069, "energy_above_hull_meV_per_atom": 45, "cohesive_energy_eV_per_atom": 5.13, "band_gap_eV": 0.0, "states_at_fermi_level_per_eV_per_atom": 0.99, "unenhanced_sommerfeld_coefficient_mJ_per_K2_per_mol_of_atoms": 2.34, "density_g_per_cm3": 7.71, "volume_Å3_per_atom": 14.73, "magnetic_order": "ferromagnetic", "kind_of_order_is_decided_in_this_method": false, "net_moment_μB_per_formula_unit": 0.26, "dimensions_of_bonding": 3, "is_polar": false, "nearest_neighbours_Å": {"V–Mo": 2.54, "Ti–Mo": 2.62}, "neighbours": {"Ti": "6 Mo (2 at 2.62, 2 at 2.67 and 2 at 2.73 Å) and 8 V at 2.76 to 3.10 Å", "V1": "7 Mo at 2.55 to 3.08 Å, 2 V at 2.69 Å and 5 Ti (1 at 3.06 and 4 at 3.10 Å)", "V2": "7 Mo (2 at 2.54, 1 at 3.08 and 4 at 3.10 Å), 4 V (2 at 2.66 and 2 at 2.69 Å) and 3 Ti (2 at 2.76 and 1 at 2.97 Å)", "Mo1": "9 V at 2.54 to 3.10 Å, 2 Ti at 2.62 Å and 3 Mo (2 at 2.68 and 1 at 3.19 Å)", "Mo2": "5 V (2 at 2.55, 2 at 2.74 and 1 at 3.08 Å), 4 Ti (2 at 2.67 and 2 at 2.73 Å) and 5 Mo (4 at 3.10 and 1 at 3.19 Å)"}, "lowest_mixture_of_other_formulas": [{"formula": "V3Mo2", "space_group": "R-3m", "share_of_atoms": 0.667, "formation_energy_eV_per_atom": -0.121, "structure_is_by_analogy": true}, {"formula": "Ti3Mo2", "space_group": "R-3m", "share_of_atoms": 0.333, "formation_energy_eV_per_atom": -0.101, "structure_is_by_analogy": true}], "energy_above_that_mixture_meV_per_atom": 45}, "notes_on_the_results": {"notes": ["The magnetic order is undecided, since the lowest states are too close to rank with confidence. DFT often gives a metal weak moments that the real one lacks, so this one's may not be real."]}, "run_times": {"relaxation_and_ground_state": ["The learned potential PET-OMat, first guess at the structure, which DFT may not use (10 atoms): 9 s on 4 vCPUs (AMD EPYC).", "r²SCAN single point, 6 runs (10 atoms): from 15 s (216 k-points, light settings) to 29 s (288 k-points, spin-polarised, light settings) on 4 vCPUs (AMD EPYC), summing to 2.2 min.", "r²SCAN single point, 6 runs (spin-polarised): from 18 s (20 atoms, 120 k-points, light settings) to 54 s (20 atoms, 144 k-points, light settings) on 16 vCPUs (AMD EPYC), summing to 2.9 min.", "r²SCAN relaxation, 6 runs: from 10 s (10 atoms, 280 k-points, 6 steps) to 93 s (20 atoms, 288 k-points, spin-polarised, 6 steps) on 16 vCPUs (AMD EPYC), summing to 3.4 min.", "r²SCAN single point (10 atoms, 216 k-points, spin-polarised, light settings): 4.0 min on 4 vCPUs (AMD EPYC).", "r²SCAN single point, 2 runs (20 atoms, spin-polarised, light settings): 42 s (120 k-points) and 89 s (144 k-points) on 16 vCPUs (AMD EPYC).", "r²SCAN single point with band energies (10 atoms, 576 k-points, bands at 301 k-points, spin-polarised): 34 s on 16 vCPUs (AMD EPYC).", "Together these used 2.8 vCPU-hours."]}}